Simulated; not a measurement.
{"property": "charge levels of a point defect", "host": "monoclinic HfO₂", "formula": "HfO2", "space_group": "P2_1/c", "defect": "an interstitial Li", "symbol": "Li_i", "method": "The defects' values and the gaps are calculated by DFT, and not measured. The main ones are the hybrid HSE06's, with PBE0's and r²SCAN's beside them where those were obtained. The program is the DFT code, a plane-wave PAW code, at 420 eV, with one mean-value k-point in each supercell. In every functional the cell is held at r²SCAN's lattice, and the host's sites and the distances between them are r²SCAN's. At each charge r²SCAN relaxed many starts in the small cell (sites, bonds made or broken, spins and random moves), and the best of those in the main cell. HSE06 then relaxed the best few at the charges that might be stable, with further starts where a carrier might settle on one atom. PBE0, whose gap is wider, relaxed HSE06's lowest states again. Charged cells have Kumagai and Oba's correction (Phys. Rev. B 89, 195205), by our own code, with the static permittivity. Band edges are the perfect crystal's in the same functional, a hybrid's from a coarse mesh plus r²SCAN's change to a fine one, and they aren't shifted to the measured gap. As a check of the size, r²SCAN's lowest structures were relaxed again in the large cell. There is no spin–orbit coupling, dispersion term or vibrational energy. Each run's spin is collinear and fixed. Open shells with no net spin were tried only on dangling bonds in a covalent crystal, or where some moments had turned over by themselves. Holes on separate anions were mostly tried only with parallel spins, so their net spin is undecided.", "known_error": "Against 60 measured levels of pairs, most of them in Si and none a deep one in an oxide, this method's HSE06 missed by 0.09 eV on average and by at most 0.42, so close levels or spins may be in the wrong order, and 14 of the 60 came out metastable or at or beyond a band's edge. Against 18 measured binding energies HSE06 missed by 0.21 eV on average and by at most 0.74, nearly always binding too strongly. Other functionals' values weren't checked against measurements. Levels in wide-gap oxides and nitrides are probably less sure, since they move with the share of exact exchange. The large cell moved about 95% of r²SCAN's levels and bindings by 0.09 eV or less, though it tends to move a layered host's further. Searching 61 defects again, with three times the random moves, found a lower state in HSE06 for 5 of them, by 0.2 to 0.5 eV, and at 7 of 183 stable charges.", "definitions": "Each charge has the lowest sites, shape and spin that were found for it, so a level may join states on unlike sites. Levels are thermodynamic. Stable charges, structures and unlabelled values are HSE06's. A level at or just beyond an edge is of a localised state, and may lie inside the real gap, above all where HSE06's is too narrow. Another functional's values are for the same charges, from its own valence band, and may lie outside its own gap. They're left out where no such state was obtained in it, or its lowest isn't counted. A state isn't counted if a carrier has over 30% of its weight spread on the far half of the atoms, so shallow, hydrogen-like levels are missing, and such a donor or acceptor shows as charged across the gap. Nor is one in which the host breaks down at an extreme charge, by joining its anions with more holes than the parts bring or by further atoms leaving their sites, though most that have a milder charge's shape do count, as do most pairs with v_O at +2. Such states weren't searched in full. A state's energy is its cell's less the perfect cell's, with its electrons exchanged at the valence band's top and no reservoir for its atoms. Its nearest atoms are in Å from its middle. An atom's moment is the spin in its share of the cell, which can be a neighbour's dangling bond's. A small v is a vacancy.", "notes_with_values_in_HSE06_unless_they_name_another_method": ["Some of these results are doubtful; see the notes after them."], "band_gap_eV": {"HSE06": 5.69, "PBE0": 6.45, "r2SCAN": 4.59}, "stable_charges_in_HSE06": [1, -1], "charge_transition_levels": [{"transition": "(+1/-1)", "above_valence_band_eV": {"HSE06": 5.42, "PBE0": 5.82, "r2SCAN": 4.61, "r2SCAN_in_the_large_cell": 4.6}, "below_conduction_band_in_HSE06_eV": 0.27}], "levels_of_metastable_charges_between": [{"transition": "(+1/0)", "above_valence_band_eV": {"HSE06": 5.43, "PBE0": 5.83, "r2SCAN": 4.58, "r2SCAN_in_the_large_cell": 4.58}, "below_conduction_band_in_HSE06_eV": 0.26}, {"transition": "(0/-1)", "above_valence_band_eV": {"HSE06": 5.41, "PBE0": 5.81, "r2SCAN": 4.65, "r2SCAN_in_the_large_cell": 4.63}, "below_conduction_band_in_HSE06_eV": 0.28}], "states": [{"method": "HSE06", "charge": 1, "stable_for_fermi_levels_eV": [0.0, 5.42], "net_spin_μB": 0, "structure": "One Li lies between the sites, with 5 O at 1.79 to 2.19 Å and 3 Hf at 2.43 to 2.81 Å.", "energy_eV": {"HSE06": -208.493}, "of_which_Kumagai_Oba_correction_eV": 0.124, "nearest_atoms": ["Li 0.00 0.00 0.00", "O -0.96 1.42 0.53", "O -0.40 -1.08 1.45", "O 1.77 0.91 -0.41", "O -0.48 0.55 -2.05", "O 0.03 -1.91 -1.06", "Hf 1.32 -0.54 -1.97", "Hf -2.25 -0.07 1.30", "Hf 0.78 2.58 0.81", "O 1.42 1.06 2.19", "O 2.37 -1.55 -0.22", "Hf 0.80 -2.68 0.79"]}, {"method": "HSE06", "charge": 0, "stable_for_fermi_levels_eV": null, "net_spin_μB": 1, "structure": "One Li lies between the sites, with 5 O at 1.82 to 2.11 Å and 2 Hf at 2.44 to 2.60 Å. Its largest moments, in μB, are 0.29 on Hf.", "energy_eV": {"HSE06": -203.066}, "of_which_Kumagai_Oba_correction_eV": 0}, {"method": "HSE06", "charge": -1, "stable_for_fermi_levels_eV": [5.42, 5.69], "net_spin_μB": 0, "structure": "One Li lies between the sites, with 4 O at 1.80 to 2.10 Å and 6 Hf at 2.54 to 2.82 Å.", "energy_eV": {"HSE06": -197.655}, "of_which_Kumagai_Oba_correction_eV": 0.045, "nearest_atoms": ["Li 0.00 0.00 0.00", "O -0.87 -1.31 0.89", "O -1.27 1.28 -0.17", "O 0.99 0.89 1.44", "O 1.50 0.94 -1.12", "Hf 0.47 2.49 0.09", "Hf -2.56 -0.21 0.58", "Hf 2.59 -0.28 0.47", "Hf 0.94 -0.67 -2.46", "Hf 0.51 -2.67 0.00", "Hf -0.03 -0.65 2.74", "O -0.83 0.43 -2.76", "O 1.56 -1.75 1.76", "O -0.25 -2.24 -1.89"], "next_state_found": {"method": "HSE06", "higher_by_eV": {"HSE06": 0.17}, "net_spin_μB": 0, "structure": "One Li lies between the sites, with 5 O at 1.83 to 2.09 Å and 2 Hf at 2.46 to 2.62 Å."}}, {"method": "HSE06", "charge": -2, "stable_for_fermi_levels_eV": null, "net_spin_μB": 1, "structure": "One Li lies between the sites, with 4 O at 1.81 to 2.08 Å and 6 Hf at 2.56 to 2.81 Å. Its largest moments, in μB, are 0.28 on Hf.", "energy_eV": {"HSE06": -191.847}, "of_which_Kumagai_Oba_correction_eV": 0.238}, {"method": "HSE06", "charge": -3, "stable_for_fermi_levels_eV": null, "net_spin_μB": 0, "structure": "One Li lies between the sites, with 4 O at 1.84 to 1.94 Å and 2 Hf at 2.54 to 2.56 Å.", "energy_eV": {"HSE06": -185.91}, "of_which_Kumagai_Oba_correction_eV": 0.459}, {"method": "HSE06", "charge": -5, "stable_for_fermi_levels_eV": null, "net_spin_μB": 0, "structure": "One Li lies between the sites, with 4 O at 1.81 to 1.98 Å and 2 Hf at 2.49 to 2.62 Å.", "energy_eV": {"HSE06": -173.6}, "of_which_Kumagai_Oba_correction_eV": 1.502}], "search": {"charges_tried": [-5, -4, -3, -2, -1, 0, 1], "r2SCAN_relaxations_in_the_small_cell": 386, "r2SCAN_relaxations_in_the_main_cell": 36, "HSE06_relaxations": 20}, "host_crystal": {"lattice": "relaxed in r²SCAN", "primitive_cell_Å": ["5.1140 0.0000 -0.0063", "0.0000 5.1815 0.0000", "-0.8642 0.0000 5.2243"], "atoms_Å": ["Hf 0.8923 0.2168 1.5230", "Hf 3.3574 4.9648 3.6950", "Hf 3.7896 2.8075 1.0828", "Hf 0.4602 2.3740 4.1351", "O -0.1845 3.8465 2.7241", "O 4.4343 1.3350 2.4938", "O 4.0022 1.2557 5.1060", "O 0.2476 3.9258 0.1120", "O 1.6318 0.8613 3.4243", "O 2.6180 4.3202 1.7937", "O 2.1859 3.4521 4.4058", "O 2.0639 1.7294 0.8121"], "static_permittivity_in_r2SCAN_xx_yy_zz": [19.8, 18.3, 15.0], "supercells": {"small": {"atoms": 96, "nearest_image_Å": 10.6}, "main": {"atoms": 144, "nearest_image_Å": 12.4, "matrix": [[-1, 2, -1], [1, 2, 1], [2, -1, -1]], "k_point": [0.23, -0.23, -0.208]}, "large": {"atoms": 288, "nearest_image_Å": 15.9}}}, "notes_on_the_results": {"notes_with_values_in_HSE06_unless_they_name_another_method": ["Li_i(-1) has more electrons than such parts usually hold, near the conduction band, so some may be the host's own.", "In HSE06 the host traps a hole by itself, 0.10 eV from the band's edge, so a further one that a defect holds no more than 0.05 eV deeper isn't counted."]}, "run_times": ["search of many r²SCAN relaxations, four at a time, in the small cell, 7 runs (97 atoms): 1,818 to 4,966 s each on 16 vCPUs (AMD EPYC).", "r²SCAN relaxation, in the main cell, 37 runs: 76 to 695 s each on 8 vCPUs (AMD EPYC).", "HSE06 band edges, in the primitive cell (12 atoms): 17 s on 32 vCPUs (AMD EPYC).", "r²SCAN band edges, in the primitive cell, 2 runs (12 atoms): 8 to 42 s each on 32 vCPUs (AMD EPYC).", "HSE06 relaxation, in the main cell, 21 runs: 7 to 29 s each on one H100.", "r²SCAN relaxation, in the large cell: 94 s on 32 vCPUs (AMD EPYC).", "r²SCAN relaxation, in the large cell, 5 runs: 8 to 18 s each on one H100.", "PBE0 relaxation, in the main cell, 6 runs: 6 to 17 s each on one H100.", "PBE0 band edges, in the primitive cell (12 atoms): 15 s on 32 vCPUs (AMD EPYC)."]}